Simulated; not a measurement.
{"formula": "OsOBr2", "space_group": "Immm", "property": "Mössbauer parameters", "of": {"nucleus": "189Os"}, "method": {"name": "r²SCAN+rVV10", "program": "dft", "known_error": "These runs use the DFT code's usual PAW data, as the ground state did."}, "notes": ["The parameters are for atoms at rest. Velocities are for the γ ray of 36.2 keV. The coupling is eQVzz, for the ground level's tabulated quadrupole moment Q of +860 mb (Stone, IAEA, INDC(NDS)-0833, 2021).", "The hyperfine field rests on the calculated magnetic order, leaves out its orbital and dipolar parts, which can be as large, and isn't given as a value. It has hardly been tested at this nucleus, and may be several times off.", "The isomer shift is against a source of ¹⁸⁹Ir, from the density at the nucleus by a straight line that is fitted to the measured shifts of 5 sites. So few sites, none of them in an alloy, make the known error itself unsure, and three of them are complex ions, which we calculated in salts of our own choice. We haven't compared this nucleus's calculated couplings with measured ones.", "Spin–orbit coupling is left out, which can move the gradients at and beside Os. In our tests it moved some heavy elements' by next to nothing, and Bi's in Bi₂Se₃ by over half.", "The gradients are those of the magnetic state, whose order, uneven filling of the orbitals or slight distortion can give a site a gradient or an asymmetry that the structure's symmetry forbids.", "The gradient at Os depends on how its open d shell is filled, which spin–orbit coupling, left out here, can change. In our tests on four salts of Fe with nearly degenerate d orbitals, the splittings were mostly 1.6 to 3 times too large.", "The remaining notes are on the crystal's structure and ground state.", "Without a U, the gap in r²SCAN+rVV10 of a compound with moments on an open d shell can be several times too narrow.", "r²SCAN+rVV10 can choose the wrong magnetic order, or give one to a crystal that really has none."], "caution": "The crystal's structure or ground state is in some doubt; see the notes after the results.", "structure": {"cell": {"a": 3.701, "b": 3.767, "c": 11.911}, "sites": [["Os", "2a", 0, 0, 0], ["O", "2b", 0, 0.5, 0.5], ["Br", "4j", 0.5, 0, 0.3577]], "relaxed_in": "r²SCAN+rVV10", "starting_structure": "a calculated one from the Open Quantum Materials Database"}, "values": {"sites": {"Os": {"isomer_shift_mm_per_s": 0.78, "quadrupole_coupling_mm_per_s": -26.35, "Vzz_1e21_V_per_m2": -37.0, "asymmetry": 0.18, "Vzz_axis": "along a (towards a neighbouring O)", "contact_hyperfine_field_T": null}}}, "ground_state": {"method": "r²SCAN+rVV10", "program": "dft", "energy_above_hull_meV_per_atom": 0, "magnetic_order": "antiferromagnetic"}, "notes_on_the_results": {"notes": ["At Os the calculation gives a contact hyperfine field of size 28.1 T.", "By Löwdin's projections in the DFT code, Os's d orbitals hold 6.41 electrons, and dxy + dx²−y² − (dxz + dyz)/2 − dz² is +0.63, with z along the axis of Vzz. These counts move charge from anions to cations, so they compare only between sites with like neighbours, and to about 0.03 electron. A positive imbalance makes Vzz more positive, but uneven p orbitals, which aren't counted, often outweigh it.", "The remaining notes are on the crystal's structure and ground state.", "The ground state leaves out spin–orbit coupling, which is strong on Os, and can change or remove the moments, and with them the order and any gap.", "By the formula's charges, its Os has four 5d electrons, and in an octahedron spin–orbit coupling usually leaves such an ion with no moment (J = 0). So the real crystal may well have no moments on Os, and no order of them. In our tests K₂OsBr₆ and Ba₂YIrO₆ kept their moments even with the coupling, though both are really non-magnetic (Warzanowski et al., doi:10.1103/PhysRevB.108.125120, 2023; and Hammerath et al., arXiv:1707.06027, 2017)."]}, "run_times": {"this_property": ["r²SCAN+rVV10 single point with electric field gradients (8 atoms, 240 k-points, spin-polarised): 47 s on 4 vCPUs (Intel Xeon).", "r²SCAN+rVV10 single point (8 atoms, 240 k-points, spin-polarised): 19 s on 16 vCPUs (Intel Xeon).", "Together these used 8.2 vCPU-minutes."]}}